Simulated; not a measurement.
{"formula": "SrCaFeSnO6", "space_group": "F-43m", "property": "Bader charges", "method": {"name": "r²SCAN+U (U = 2.5 eV on Fe), with Bader's analysis of the density", "program": "our DFT code", "known_error": "In our tests on over 100 crystals, our DFT code's and VASP's mean charges of an element differed by 0.01 e in the median, and by about 0.3 e at most, in perchlorates, where our DFT code's match a calculation with all the electrons."}, "notes": ["A Bader charge is not an oxidation state: in a salt it's usually smaller, and in an alloy it also counts how the atoms share the space.", "Our own script averages the atoms' charges, and gives any maximum of the density on a bond between two like atoms of a non-metal or metalloid to those atoms.", "Electrons between the atoms, as in an electride, count as an atom's unless the density has a maximum there.", "The values leave out spin–orbit coupling.", "The remaining notes are on the crystal's structure and ground state.", "r²SCAN+U can choose the wrong magnetic order, or give one to a crystal that really has none."], "caution": "The crystal's structure or ground state is in some doubt; see the notes after the results.", "structure": {"cell": {"a": 7.869}, "sites": [["Sr", "4a", 0, 0, 0], ["Ca", "4b", 0.5, 0.5, 0.5], ["Fe", "4c", 0.25, 0.25, 0.25], ["Sn", "4d", 0.75, 0.75, 0.75], ["O", "24g", 0.0063, 0.25, 0.25]], "relaxed_in": "r²SCAN+U (U = 2.5 eV on Fe)", "starting_structure": "a calculated one from the Alexandria database"}, "values": {"mean_charges_e": {"Sr": 1.64, "Ca": 1.66, "Fe": 2.02, "Sn": 2.58, "O": -1.32}, "mean_basin_volumes_Å3": {"Sr": 15.7, "Ca": 12.8, "Fe": 6.5, "Sn": 9.1, "O": 13.0}}, "ground_state": {"method": "r²SCAN+U", "program": "our DFT code", "energy_above_hull_meV_per_atom": 118, "magnetic_order": "ferromagnetic"}, "notes_on_the_results": {"notes": ["The remaining notes are on the crystal's structure and ground state.", "The Fe ions lie on a symmetry axis and, by a rough count from the net moment, may have their d level partly filled, and no run started from a Jahn–Teller distortion that alternates from ion to ion. So r²SCAN+U could have missed a gap that needs such a distortion, or an order of the orbitals or charges.", "The crystal comes out as a metal with its U, which suits insulators: a U favours moments, and an order of charges or orbitals that would open a gap can be missed."]}, "run_times": {"this_property": ["Our DFT code, r²SCAN+U single point with Bader charges (10 atoms, 9×9×9 k-mesh, spin-polarised): 39 s on 4 vCPUs (AMD EPYC)."]}}